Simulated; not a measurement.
{"reaction": "SiPh(OMe)3 + NH3 → SiPh(NH2)(OMe)2 + MeOH", "what": "Exchange of OMe in trimethoxy(phenyl)silane with NH3, in the gas", "ligands": {"Ph": "phenyl", "OMe": "methoxo", "NH2": "amido"}, "about": "Each species is calculated as one uncharged molecule in vacuum, in its lowest form found, whatever its form in a real solid, liquid or vapour. Molecules are chosen to fill series, and some have never been made.", "series": ["Exchange of OMe in Si(OMe)3Z with NH3, in the gas", "Exchange of OMe in SiPh(OMe)3 with a co-reactant, in the gas"], "method": {"program": "Our DFT code, in Gaussian basis sets, with all electrons and scalar relativity (X2C).", "structures": "Shapes, conformers and spins were searched with the learned potential OrbMol-v2. The lowest few of each spin were then relaxed in PBE0-D3(BJ), which also gave the harmonic vibrations. That used x2c-TZVPPall on C and H, and the energies' basis on other atoms.", "energies": "Single points on those structures, each with a search for lower electronic states, in x2c-TZVPPall (quadruple zeta from K on) with added diffuse functions, and with no counterpoise correction. Open shells are unrestricted, and so is a singlet where that lowers it. Each species has the spin that is lowest in ωB97M-V, which is the main method. ωB97M(2) is a double hybrid.", "CCSD(T)": "On restricted Hartree–Fock orbitals, in x2c-TZVPPall, plus MP2's change on going to x2c-QZVPPall with added diffuse functions. Hf to Hg instead have cc-pwCVTZ-PP and cc-pwCVQZ-PP, with core potentials. The valence is correlated, with any shells just under it, and the rest is frozen. It isn't extrapolated to a complete basis.", "ωB97M-V in PySCF": "A repeat in a second code, PySCF, on the same structures, in def2-TZVPPD, which has core potentials beyond Kr and otherwise no relativity.", "thermal_terms": "An ideal gas at 1 bar, of rigid rotors with PBE0-D3(BJ)'s unscaled harmonic vibrations. The entropy of modes under about 100 cm⁻¹ is damped by Grimme's formula. Only one conformer counts, so entropies and free energies of floppy molecules are rough. All the methods share these terms, and the spin–orbit shift.", "charges_and_bond_orders": "Intrinsic charges and spin populations come from our DFT code's own form of intrinsic atomic orbitals, and bond orders are Wiberg–Mayer indices in similar orbitals.", "spin_orbit_coupling": "Only degenerate radicals' first-order lowering is counted, from their PBE0 orbitals, or for a free atom from our DFT code's built-in PBE atom."}, "check_against_measurements": "This reaction counts as unchecked, as the check had too few cases like it. On 30 measured exchange enthalpies (nearly all the mean, per ligand, of replacing all of a centre's halides, methyls or hydrides with HF or water), ωB97M-V is off by a mean of 5 kJ/mol (11%), and passes the marks that were set beforehand.", "check_of_the_search": "Of 139 random reactions that were searched again, with 2.5 times the effort and other random starts, 0 of 263 species and 2 of 32 saddles came out over 4 kJ/mol lower. The largest fall in a barrier was 41 kJ/mol (13%). The reaction enthalpies moved by a mean of 0.1 kJ/mol (0.04%). That leaves out 1 whose repeat hadn't ended.", "products_less_reactants": {"enthalpy_at_298_K_kJ_per_mol": {"ωB97M-V": 46.2, "PBE0-D3(BJ)": 43.0, "r²SCAN-D4": 48.3, "ωB97M(2)": 47.0, "CCSD(T)": 49.1, "ωB97M-V in PySCF": 45.9}, "agreement": "The 6 values agree on its sign. They span 6 kJ/mol, or 13% of ωB97M-V's.", "its_parts_kJ_per_mol": {"ωB97M-V electronic energy": 47.8, "spin–orbit shift": 0.0, "PBE0-D3(BJ) zero-point energy": -0.6, "heating to 298 K": -1.1}, "PBE0-D3(BJ)_entropy_at_298_K_J_per_mol_K": 28, "ωB97M-V_Gibbs_energy_at_1_bar_kJ_per_mol": {"298 K": 38, "500 K": 31, "700 K": 24}, "D3(BJ)_dispersion's_part_of_PBE0's_value_kJ_per_mol": 2.6}, "barrier": {"path": "One step, in the reactant's spin, in which one molecule of the co-reactant binds to the centre, and passes a hydrogen to the leaving ligand's donor atom. No other mechanism was searched, and one may be faster. Any complex of the two reactants isn't calculated here. Where a Lewis acid meets a base such as NH3 or H2O, the barrier from their complex can be higher by 100 kJ/mol or more.", "search": "It's the lowest found in 40 tries with the learned potential OrbMol-v2, refined in PBE0-D3(BJ). Only the potential's own saddle, which lies close by, was followed downhill to both sides.", "check_against_measurements": "This kind of step is unchecked, as the check had no such case. A check on 9 measured activation energies (of β-hydride elimination from alkyls of B, Al and Ga, and of the decay of SiH4, Si2H6 and GeH4) missed its marks, as only 5 gave a saddle in PBE0. With ωB97M-V added for such saddles, 9 of the same cases give one, and ωB97M-V is off by a mean of 10 kJ/mol (6.3%), and most on Si2H6, whose saddle lies under its products. Its changes between like molecules are 83% off, and too few are clear for a verdict.", "from_the_separate_reactants_to_the_saddle_without_tunnelling": {"enthalpy_at_298_K_kJ_per_mol": {"ωB97M-V": 118.8, "PBE0-D3(BJ)": 108.5, "r²SCAN-D4": 108.7, "ωB97M(2)": 122.4, "CCSD(T)": 124.8, "ωB97M-V in PySCF": 118.0}, "agreement": "The 6 values agree on its sign. They span 16 kJ/mol, or 14% of ωB97M-V's.", "its_parts_kJ_per_mol": {"ωB97M-V electronic energy": 125.8, "spin–orbit shift": 0.0, "PBE0-D3(BJ) zero-point energy": -0.2, "heating to 298 K": -6.8}, "PBE0-D3(BJ)_entropy_at_298_K_J_per_mol_K": -177, "ωB97M-V_Gibbs_energy_at_1_bar_kJ_per_mol": {"298 K": 171, "500 K": 206, "700 K": 239}, "D3(BJ)_dispersion's_part_of_PBE0's_value_kJ_per_mol": -14.4}, "saddle_in_PBE0-D3(BJ)": {"imaginary_wavenumber_cm⁻¹": 1114, "breaking": [{"bond": "N–H", "length_Å": 1.275, "order": 0.44}, {"bond": "Si–O", "length_Å": 1.949, "order": 0.38}], "forming": [{"bond": "O–H", "length_Å": 1.197, "order": 0.4}, {"bond": "Si–N", "length_Å": 1.875, "order": 0.59}], "moving_hydrogen's_intrinsic_charge_e": 0.36, "centre's_intrinsic_charge_e": 1.58, "atoms_Å": "Si 0.000 0.000 0.000; C 0.976 0.193 2.643; C 1.655 0.743 3.719; C 2.249 1.990 3.600; C 2.171 2.673 2.396; C 1.512 2.106 1.315; C 0.894 0.857 1.414; H 0.499 -0.773 2.753; H 1.714 0.200 4.655; H 2.772 2.428 4.442; H 2.634 3.648 2.294; H 1.484 2.635 0.371; C -2.130 -0.296 1.677; O -1.145 -0.886 0.886; H -2.565 -1.056 2.332; H -2.946 0.122 1.072; H -1.735 0.508 2.312; C 2.074 0.720 -2.088; O 0.957 1.072 -1.316; H 2.925 0.527 -1.429; H 1.889 -0.181 -2.677; H 2.331 1.547 -2.754; C 0.497 -2.653 -0.373; O 0.660 -1.309 -0.753; H 0.890 -2.836 0.631; H 1.057 -3.267 -1.082; H -0.552 -2.954 -0.385; N -1.253 0.994 -0.979; H -0.185 1.244 -1.630; H -2.001 0.432 -1.359; H -1.655 1.789 -0.500"}}, "rates": {"method": "Transition-state theory for this one path, with no tunnelling or recrossing, for a free precursor molecule in 100 Pa of the co-reactant. It's capped where the step or its reverse would outrun the collisions of hard spheres 5 Å across. Where the two bind by over about 90 kJ/mol, most of the precursor can be held as their complex, and reacts more slowly than this. It's the forward rate alone, in the high-pressure limit, so a small molecule at a reactor's pressure can be far slower, and a surface far faster. The rates aren't checked against measurements, and an error of 10 kJ/mol changes one 8-fold at 300 °C. The methods share their entropies, whose error can be tenfold too, and isn't in the spread.", "200 °C": {"log10_of_the_rate_per_s": {"ωB97M-V": -12.2, "PBE0-D3(BJ)": -11.1, "r²SCAN-D4": -11.1, "ωB97M(2)": -12.6, "CCSD(T)": -12.9}, "spread_across_methods_in_powers_of_ten": 1.8, "in_ωB97M-V": {"set_by": "the saddle", "ΔH_kJ_per_mol": 119, "log10_of_the_prefactor_of_exp(−ΔH/RT)_per_s": 0.9}}, "300 °C": {"log10_of_the_rate_per_s": {"ωB97M-V": -9.8, "PBE0-D3(BJ)": -8.8, "r²SCAN-D4": -8.9, "ωB97M(2)": -10.1, "CCSD(T)": -10.3}, "spread_across_methods_in_powers_of_ten": 1.5, "in_ωB97M-V": {"set_by": "the saddle", "ΔH_kJ_per_mol": 120, "log10_of_the_prefactor_of_exp(−ΔH/RT)_per_s": 1.1}}, "400 °C": {"log10_of_the_rate_per_s": {"ωB97M-V": -8.0, "PBE0-D3(BJ)": -7.2, "r²SCAN-D4": -7.3, "ωB97M(2)": -8.3, "CCSD(T)": -8.5}, "spread_across_methods_in_powers_of_ten": 1.3, "in_ωB97M-V": {"set_by": "the saddle", "ΔH_kJ_per_mol": 121, "log10_of_the_prefactor_of_exp(−ΔH/RT)_per_s": 1.3}}}, "species": [{"species": "SiPh(OMe)3", "name": "trimethoxy(phenyl)silane", "formula": "C9H14O3Si", "spin": "singlet", "starts_relaxed": {"by the learned potential": 32, "by DFT, until clearly higher": 3}, "in_PBE0-D3(BJ)": {"bonds_to_the_centre": [{"ligand": "Ph", "count": 1, "distances_Å": {"Si–C": 1.852}, "bond_order": 0.8, "relaxed_force_constant_N_per_m": 316, "ligand's_intrinsic_charge_e": -0.31}, {"ligand": "OMe", "count": 3, "distances_Å": {"Si–O": 1.63}, "bond_order": 0.77, "relaxed_force_constant_N_per_m": 481, "ligand's_intrinsic_charge_e": -0.45}], "angles_degrees": {"C–Si–O": [107, 110, 114], "O–Si–O": [105, 107, 113]}, "centre's_charge_e": {"intrinsic": 1.68, "Bader": 3.18}, "dipole_moment_D": 0.94, "highest_filled_level_eV": -7.34, "orbital_gap_eV": 6.7, "zero_point_energy_kJ_per_mol": 578.7, "entropy_at_298_K_J_per_mol_K": 524, "strongest_harmonic_infrared_bands_[cm⁻¹,km/mol]": [[768, 156], [1147, 571], [1161, 179], [1216, 236], [3024, 183]], "atoms_Å": "Si 0.000 0.000 0.000; C 0.714 0.415 2.699; C 1.119 1.157 3.799; C 1.417 2.503 3.652; C 1.309 3.104 2.405; C 0.901 2.359 1.309; C 0.595 1.003 1.438; H 0.493 -0.640 2.824; H 1.206 0.684 4.770; H 1.736 3.085 4.508; H 1.545 4.155 2.288; H 0.823 2.831 0.337; C -2.369 -0.901 0.892; O -1.619 -0.178 -0.056; H -3.413 -0.894 0.578; H -2.302 -0.442 1.883; H -2.028 -1.938 0.959; C 0.030 0.437 -2.647; O 0.450 0.793 -1.348; H 0.329 -0.585 -2.896; H -1.056 0.517 -2.744; H 0.500 1.120 -3.354; C 1.979 -1.809 0.153; O 0.600 -1.522 0.087; H 2.481 -1.553 -0.785; H 2.097 -2.879 0.330; H 2.466 -1.263 0.967"}}, {"species": "NH3", "name": "ammonia", "formula": "H3N", "smiles": "N", "spin": "singlet"}, {"species": "SiPh(NH2)(OMe)2", "name": "aminodimethoxy(phenyl)silane", "formula": "C8H13NO2Si", "spin": "singlet", "starts_relaxed": {"by the learned potential": 32, "by DFT, until clearly higher": 3}, "in_PBE0-D3(BJ)": {"bonds_to_the_centre": [{"ligand": "Ph", "count": 1, "distances_Å": {"Si–C": 1.855}, "bond_order": 0.81, "relaxed_force_constant_N_per_m": 306, "ligand's_intrinsic_charge_e": -0.31}, {"ligand": "NH2", "count": 1, "distances_Å": {"Si–N": 1.698}, "bond_order": 0.88, "relaxed_force_constant_N_per_m": 444, "ligand's_intrinsic_charge_e": -0.36}, {"ligand": "OMe", "count": 2, "distances_Å": {"Si–O": 1.643}, "bond_order": 0.75, "relaxed_force_constant_N_per_m": 419, "ligand's_intrinsic_charge_e": -0.47}], "angles_degrees": {"C–Si–N": [113], "C–Si–O": [104, 113], "N–Si–O": [102, 115], "O–Si–O": [110]}, "centre's_charge_e": {"intrinsic": 1.6, "Bader": 3.15}, "dipole_moment_D": 0.53, "highest_filled_level_eV": -7.15, "orbital_gap_eV": 6.6, "zero_point_energy_kJ_per_mol": 533.6, "entropy_at_298_K_J_per_mol_K": 506, "strongest_harmonic_infrared_bands_[cm⁻¹,km/mol]": [[867, 167], [911, 160], [1145, 439], [1214, 182], [3017, 134]], "atoms_Å": "Si 0.000 0.000 0.000; C -1.174 1.056 2.377; C -1.364 1.133 3.749; C -0.623 0.324 4.598; C 0.309 -0.560 4.074; C 0.496 -0.632 2.702; C -0.241 0.173 1.831; H -1.750 1.692 1.716; H -2.090 1.826 4.157; H -0.771 0.384 5.670; H 0.890 -1.191 4.735; H 1.231 -1.321 2.299; N 1.634 -0.076 -0.454; H 2.326 0.597 -0.180; H 1.976 -0.759 -1.105; C -0.897 1.539 -2.001; O -0.834 1.272 -0.620; H -1.441 0.754 -2.536; H -1.421 2.485 -2.145; H 0.103 1.624 -2.437; C -1.929 -1.799 -0.413; O -0.587 -1.415 -0.595; H -2.174 -1.904 0.649; H -2.079 -2.762 -0.901; H -2.620 -1.073 -0.854"}}, {"species": "MeOH", "name": "methanol", "formula": "CH4O", "smiles": "CO", "spin": "singlet"}], "run_times": ["search over shapes, conformers and spins, with the learned potential OrbMol-v2, 4 runs (4 to 27 atoms): 11 to 101 s each on 4 vCPUs (AMD EPYC).", "PBE0-D3(BJ) relaxations and vibrations, in our DFT code, 2 runs (25 to 27 atoms): 87 to 103 s each on 16 vCPUs (AMD EPYC).", "single points in four functionals, with PBE0's charges and bond orders, in our DFT code, 3 runs (25 to 31 atoms): 62 to 87 s each on 16 vCPUs (AMD EPYC).", "PBE0-D3(BJ) relaxations and vibrations, in our DFT code, 2 runs (4 to 6 atoms): 7 to 16 s each on 4 vCPUs (AMD EPYC).", "single points in four functionals, with PBE0's charges and bond orders, in our DFT code, 2 runs (4 to 6 atoms): 15 to 20 s each on 4 vCPUs (AMD EPYC).", "CCSD(T) in a triple-zeta basis, and MP2 in a quadruple-zeta one, in our DFT code, 3 runs (25 to 31 atoms): 32 to 75 s each on one H200.", "CCSD(T) in a triple-zeta basis, and MP2 in a quadruple-zeta one, in our DFT code, 2 runs (4 to 6 atoms): 3 to 5 s each on 4 vCPUs (AMD EPYC).", "search for the saddle point, with the learned potential OrbMol-v2 (31 atoms): 773 s on 4 vCPUs (AMD EPYC).", "PBE0-D3(BJ) saddle search and vibrations, in our DFT code (31 atoms): 111 s on 16 vCPUs (AMD EPYC)."]}